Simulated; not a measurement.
{"formula": "CoPd5Te", "space_group": "P4/mmm", "property": "relaxed structure and formation energy", "method": {"name": "r²SCAN", "program": "dft", "known_error": "On magnetic metals in our tests, it missed measured formation enthalpies by 0.08 eV per atom and volumes by 2% on average. Its competing phases and elements may have used any of our builds. Put on one zero, their energies agreed within 0.13 meV per atom in nine of ten, but about one magnetic run in fifty ended in another state."}, "notes": ["A learned potential took the relaxation's first steps, and DFT finished it. No distortion of lower symmetry was looked for, except any that an order of spins or orbitals brings, so the crystal may be unstable against one.", "The values with spin–orbit coupling rest on a further run, with no atom moved and the spins started along c. All the others leave it out.", "The hull is built from a list of measured and predicted phases of these elements, in the same method. Most of those were relaxed by a learned potential and then loosely by DFT, which in a few left the potential's cell as it was.", "In our tests the cohesive energies of 22 transition metals missed by 0.4 eV per atom on average, and a compound carries its elements' errors in proportion.", "The states at the Fermi level are averaged over about 0.1 eV.", "A label such as Pd1 counts that element's sites, in the structure's order.", "Our list of phases has no other structure of this formula, so none was compared.", "r²SCAN can give a metal moments that are too large, or that the real one lacks, and can choose the wrong order.", "r²SCAN puts the magnetic metals Cr, Fe and Co too low in energy beside many of their compounds, so this crystal's energy above the hull may be too high."], "values": {"formation_energy_eV_per_atom": -0.148, "energy_above_hull_meV_per_atom": 31, "cohesive_energy_eV_per_atom": 4.08, "band_gap_eV": 0.0, "states_at_fermi_level_per_eV_per_atom": 0.34, "unenhanced_sommerfeld_coefficient_mJ_per_K2_per_mol_of_atoms": 0.79, "density_g_per_cm3": 10.28, "volume_Å3_per_atom": 16.58, "magnetic_order": "antiferromagnetic", "kind_of_order_is_decided_in_this_method": true, "net_moment_μB_per_formula_unit": 0.0, "formation_energy_with_spin_orbit_eV_per_atom": -0.14, "band_gap_with_spin_orbit_eV": 0.0, "states_at_fermi_level_with_spin_orbit_per_eV_per_atom": 0.34, "dimensions_of_bonding": 3, "is_polar": false, "nearest_neighbours_Å": {"Pd–Te": 2.68, "Co–Pd": 2.73, "Pd–Pd": 2.73}, "neighbours": {"Co": "12 Pd (8 at 2.73 and 4 at 2.82 Å) [cuboctahedron]", "Pd1": "8 Pd at 2.73 Å and 4 Co at 2.82 Å [cuboctahedron]", "Pd2": "2 Te at 2.68 Å, 2 Co at 2.73 Å and 6 Pd (2 at 2.73 and 4 at 2.82 Å)", "Te": "8 Pd at 2.68 Å [distorted TePd₈ cube]"}, "shortest_distances_of_other_pairs_Å": {"Co–Co": 3.98}, "lowest_mixture_of_other_formulas": [{"formula": "Pd5Te", "space_group": "C2/m", "share_of_atoms": 0.857, "formation_energy_eV_per_atom": -0.208, "structure_is_by_analogy": true}, {"formula": "Co", "share_of_atoms": 0.143}], "energy_above_that_mixture_meV_per_atom": 31}, "structure": {"cell": {"a": 3.981, "c": 7.321}, "sites": [["Co", "1a", 0, 0, 0], ["Pd", "1c", 0.5, 0.5, 0], ["Pd", "4i", 0, 0.5, 0.2542], ["Te", "1d", 0.5, 0.5, 0.5]], "relaxed_in": "r²SCAN", "before_relaxation": {"source": "a calculated one from the Alexandria database", "space_group": "P4/mmm", "cell": {"a": 3.968, "c": 7.497}, "sites": [["Co", "1a", 0, 0, 0], ["Pd", "1c", 0.5, 0.5, 0], ["Pd", "4i", 0, 0.5, 0.2537], ["Te", "1d", 0.5, 0.5, 0.5]]}}, "notes_on_the_results": {"notes": ["The formation energy is relative to ferromagnetic fcc Co (lower in r²SCAN than its usual form), fcc Pd (ferromagnetic in r²SCAN, unlike the real metal; the moments lower that metal by about 10 meV per Pd atom) and trigonal Te."]}, "run_times": {"relaxation_and_ground_state": ["The learned potential PET-OMat, first guess at the structure, which DFT may not use (7 atoms): 7 s on 4 vCPUs (Intel Xeon).", "r²SCAN single point, 11 runs: from 7 s (7 atoms, 294 k-points, light settings) to 33 s (7 atoms, 810 k-points, spin-polarised) on 4 vCPUs, summing to 2.9 min.", "r²SCAN single point, 3 runs (14 atoms, spin-polarised): from 13 s (150 k-points, light settings) to 22 s (392 k-points) on 16 vCPUs (Intel Xeon), summing to 57 s.", "r²SCAN relaxation (7 atoms, 384 k-points, spin-polarised, 5 steps): 14 s on 16 vCPUs (Intel Xeon).", "r²SCAN single point with band energies (14 atoms, 392 k-points, bands at 111 k-points, spin-polarised): 51 s on 16 vCPUs (Intel Xeon).", "r²SCAN single point with density of states (14 atoms, 98 k-points, 784-point k-mesh for the density of states, spin-polarised): 40 s on 16 vCPUs (Intel Xeon).", "r²SCAN+SOC single point with density of states (14 atoms, 98 k-points, 784-point k-mesh for the density of states): 1.7 min on 16 vCPUs (Intel Xeon).", "Together these used 82 vCPU-minutes."]}}